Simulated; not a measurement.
{"formula": "LaBiO4", "space_group": "C2/c", "property": "vacancy", "of": {"defect": "O vacancy", "site": ["O", "8f", 0.159, 0.2882, 0.6624], "charge": 0}, "method": {"name": "r²SCAN supercell, relaxed in a fixed cell", "program": "dft", "known_error": "In 25 pure metals the vacancy's energy was 0.3 eV from the measured one on average and up to 1.1 eV off, and O's in twelve oxides 0.8 eV and up to 1.9; no alloy or metallic compound was checked, and of magnetic compounds only two oxides, whose O vacancies were 0.3 and 0.9 eV too high."}, "notes": ["It is in a supercell of 60 atoms that repeats every 10.5 Å.", "Only the neutral defect was calculated, though in a crystal with a gap a charged one may cost less.", "An element's sites are numbered in the order in which the structure lists them.", "The values leave out spin–orbit coupling.", "The remaining notes are on the crystal's structure and ground state.", "The gap in r²SCAN is typically 20 to 30% too narrow, by our tests."], "caution": "Some of these results are doubtful; see the notes after them.", "values": {"formation_energy_with_its_atom_put_in_its_element_eV": 1.01, "the_same_with_no_atom_moved_eV": 2.28, "element_as": "O₂ molecules", "change_of_net_moment_muB": 0.0}, "structure": {"cell": {"a": 7.433, "b": 11.575, "c": 5.333, "beta": 128.98}, "sites": [["La", "4e", 0, 0.139, 0.25], ["Bi", "4e", 0, 0.5952, 0.25], ["O", "8f", 0.159, 0.2882, 0.6624], ["O", "8f", 0.2306, 0.4706, 0.2215]], "relaxed_in": "r²SCAN", "starting_structure": "a calculated one from the Open Quantum Materials Database"}, "ground_state": {"method": "r²SCAN", "program": "dft", "energy_above_hull_meV_per_atom": 18, "magnetic_order": "none"}, "notes_on_the_results": {"notes": ["Of the sites that DFT relaxed, the cheapest is O1.", "Relaxing moves the nearest atoms: 1 Bi by 0.45 Å inwards; 2 La by 0.21 Å outwards on average. The distances that shorten by 0.4 Å or more, to under 3.6 Å, are 1 Bi–O from 3.35 to 2.77 Å, 1 Bi–O from 3.35 to 2.95 Å and 1 O–O from 3.82 to 3.39 Å.", "The crystal's gap in r²SCAN is 1.45 eV, and the vacancy leaves no level deep in it, and no free electrons or holes. Its filled levels lie in the valence band or near it, so any electrons that it frees lie that low, which doesn't rule out a deep donor.", "A learned potential (PET-OMat) gave DFT its first guesses, and found no other low minimum by pushing the atoms around this vacancy. From the undistorted crystal, DFT reached the same energy. Also relaxed: O2, 0.27 eV higher (its largest move is O's 0.43 Å, its shortest new contact is Bi–O at 2.92 Å and its highest filled level lies about 0.4 eV above the valence band).", "The crystal lies above a mixture that has elemental O, so O's chemical potential in it may be above the element's, which would raise the energy by as much.", "The remaining notes are on the crystal's structure and ground state.", "The crystal lies 18 meV per atom above another structure of this formula, one from our own calculations in space group P2_1/c."]}, "run_times": {"this_property": ["The learned potential PET-OMat, relaxations of a supercell with a vacancy (59 atoms, 2 defect positions): 50 s on 16 vCPUs (Intel Xeon).", "r²SCAN relaxation in a fixed cell, 5 runs (2×2×2 k-mesh): from 29 s (59 atoms, 7 steps) to 50 s (59 atoms, 9 steps) on 16 vCPUs, summing to 3.2 min.", "r²SCAN single point, 11 runs (59 atoms): from 16 s (2×2×2 k-mesh) to 37 s (2×2×2 k-mesh, spin-polarised) on 16 vCPUs (AMD EPYC), summing to 5.3 min.", "r²SCAN single point, 2 runs (12 atoms): 9 s (40 k-points) and 10 s (80 k-points) on 4 vCPUs (AMD EPYC).", "Together these used 2.5 vCPU-hours.", "Its runs, timed or not, include those on the perfect crystal, but not any shared ones behind its element's energy."]}}